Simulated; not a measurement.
{"formula": "La2NiIrO6", "space_group": "P2_1/c", "property": "relaxed structure and formation energy", "method": {"name": "r²SCAN", "program": "Our DFT code, and our DFT code for spin–orbit coupling, in r²SCAN's locally collinear form", "known_error": "On oxides and halides in our tests, it missed measured formation enthalpies by 0.07 eV per atom and volumes by 1% on average. Its competing phases and elements may have used any of our builds. Put on one zero, their energies agreed within 0.13 meV per atom in nine of ten, but about one magnetic run in fifty ended in another state."}, "notes": ["A learned potential took the relaxation's first steps, and DFT finished it. No distortion of lower symmetry was looked for, except any that an order of spins or orbitals brings, so the crystal may be unstable against one.", "The values with spin–orbit coupling rest on a further run, with no atom moved and the spins started along c. All the others leave it out. In our tests on six compounds, our DFT code and VASP differed by 0.01 eV per atom on average in the coupling's effect on the formation energy.", "The hull is built from a list of measured and predicted phases of these elements, in the same method. Most of those were relaxed by a learned potential and then loosely by DFT, which in a few left the potential's cell as it was.", "In our tests the cohesive energies of 22 transition metals missed by 0.4 eV per atom on average, and a compound carries its elements' errors in proportion.", "A label such as O1 counts that element's sites, in the structure's order.", "Our list of phases has no other structure of this formula, so none was compared.", "Its two gaps alone don't show whether spin–orbit coupling has inverted the bands.", "Without a U, r²SCAN can turn an insulating oxide or halide with moments into a metal.", "The magnetic orders were compared without spin–orbit coupling, which is strong on Ir, and can change which is lowest.", "r²SCAN can give a metal moments that are too large, or that the real one lacks, and can choose the wrong order."], "caution": "Some of these results are doubtful; see the notes after them.", "structure": {"cell": {"a": 5.501, "b": 5.776, "c": 9.611, "beta": 125.58}, "sites": [["La", "4e", 0.2366, 0.0516, 0.7505], ["Ni", "2a", 0, 0, 0], ["Ir", "2d", 0.5, 0, 0.5], ["O", "4e", 0.1654, 0.2033, 0.458], ["O", "4e", 0.2553, 0.7038, 0.4546], ["O", "4e", 0.337, 0.027, 0.2531]], "relaxed_in": "r²SCAN", "before_relaxation": {"source": "a calculated one from the Materials Project", "space_group": "P2_1/c", "cell": {"a": 5.551, "b": 5.78, "c": 9.666, "beta": 124.84}, "sites": [["La", "4e", 0.2351, 0.0576, 0.7489], ["Ni", "2a", 0, 0, 0], ["Ir", "2d", 0.5, 0, 0.5], ["O", "4e", 0.1539, 0.2, 0.4516], ["O", "4e", 0.2571, 0.7067, 0.451], ["O", "4e", 0.3429, 0.0252, 0.2519]]}}, "values": {"formation_energy_eV_per_atom": -2.405, "energy_above_hull_meV_per_atom": 0, "cohesive_energy_eV_per_atom": 6.07, "band_gap_eV": 0.0, "states_at_fermi_level_per_eV_per_atom": 0.04, "unenhanced_sommerfeld_coefficient_mJ_per_K2_per_mol_of_atoms": 0.1, "density_g_per_cm3": 8.35, "volume_Å3_per_atom": 12.42, "magnetic_order": "ferromagnetic", "kind_of_order_is_decided_in_this_method": true, "net_moment_μB_per_formula_unit": 3.0, "formation_energy_with_spin_orbit_eV_per_atom": -2.424, "band_gap_with_spin_orbit_eV": 0.33, "dimensions_of_bonding": 3, "is_polar": false, "nearest_neighbours_Å": {"Ir–O": 2.0, "Ni–O": 2.03, "La–O": 2.41}, "neighbours": {"La": "8 O at 2.41 to 2.75 Å [1 more O at 3.17 Å]", "Ni": "6 O (2 at 2.03, 2 at 2.06 and 2 at 2.09 Å) [NiO₆ octahedron]", "Ir": "6 O (2 at 2.00, 2 at 2.02 and 2 at 2.06 Å) [IrO₆ octahedron]", "O1": "1 Ir at 2.02 Å, 1 Ni at 2.09 Å (Ir–O–Ni 153°) and 3 La (1 at 2.43, 1 at 2.65 and 1 at 2.75 Å)", "O2": "1 Ir at 2.06 Å, 1 Ni at 2.06 Å (Ir–O–Ni 150°) and 3 La (1 at 2.41, 1 at 2.65 and 1 at 2.72 Å)", "O3": "1 Ir at 2.00 Å, 1 Ni at 2.03 Å (Ir–O–Ni 152°) and 2 La at 2.41 and 2.49 Å"}, "shortest_distances_of_other_pairs_Å": {"La–Ir": 3.24, "La–Ni": 3.25, "La–La": 3.88, "Ni–Ir": 3.91}, "lowest_mixture_of_other_formulas": [{"formula": "LaNiO3", "space_group": "R-3c", "share_of_atoms": 0.5, "formation_energy_eV_per_atom": -2.488, "structure_is_from": "the Materials Project"}, {"formula": "La3Ir3O11", "space_group": "Pn-3", "share_of_atoms": 0.268, "formation_energy_eV_per_atom": -2.205, "structure_is_from": "the Materials Project"}, {"formula": "La5Ir2O12", "space_group": "C2/m", "share_of_atoms": 0.2, "formation_energy_eV_per_atom": -2.809, "structure_is_from": "Alexandria"}, {"formula": "Ir", "share_of_atoms": 0.032}], "energy_above_that_mixture_meV_per_atom": -8}, "notes_on_the_results": {"notes": ["The states at the Fermi level are averaged over about 0.1 eV. Its bands overlap so little that this average may be what gives it most of them, so they and the Sommerfeld coefficient are only rough.", "In r²SCAN+U the crystal comes out ferrimagnetic instead.", "Through its 8 O, La shares faces with 1 Ni and 1 Ir, edges with 4 La, 2 Ni and 2 Ir, and corners with 6 La, 1 Ni and 1 Ir. Through its 6 O, Ni shares faces with 2 La, edges with 4 La, and corners with 2 La and 6 Ir. Through its 6 O, Ir shares faces with 2 La, edges with 4 La, and corners with 2 La and 6 Ni.", "The formation energy is relative to double hcp La, ferromagnetic fcc Ni, fcc Ir and O₂ molecules.", "The relaxed crystal is itself among the listed phases, one from the Materials Project, and the Materials Project or the COD lists a sample in its space group.", "Any gap is under 0.05 eV, as the valence and conduction bands touch or nearly do. They are at most 0.02 eV apart.", "The run with the coupling has a gap of 0.33 eV, and the ground state has none without it, where one under 0.05 eV counts as none. With the coupling, single spins ended up to 50° from their starting order and axis, so its changes include that.", "With spin–orbit coupling, Ir's spin density can point many ways within each atom, and r²SCAN has no unique form for that. The run with it takes the locally collinear form, which follows the spin's direction at each point. The gap and Ir's spin can depend strongly on that choice, and on the code. The projected form, which is our DFT code's default and takes only the spin along one axis, tends to give narrower gaps, and the multicollinear form wider ones. None is known to be the most accurate. We haven't tested this form's energies or densities of states against another code."]}, "run_times": {"relaxation_and_ground_state": ["The learned potential PET-OMat, first guess at the structure, which DFT may not use (20 atoms): 8 s on 4 vCPUs (AMD EPYC).", "Our DFT code, r²SCAN single point (20 atoms, 36 k-points, spin-polarised): 22 s on 4 vCPUs (AMD EPYC).", "Our DFT code, r²SCAN single point, 28 runs: from 8 s (20 atoms, 120 k-points, light settings) to 2.4 min (40 atoms, 240 k-points, spin-polarised) on 16 vCPUs (AMD EPYC), summing to 16 min.", "Our DFT code, r²SCAN relaxation, 4 runs (spin-polarised): from 46 s (40 atoms, 36 k-points, 6 steps) to 6.5 min (40 atoms, 240 k-points, 6 steps) on 16 vCPUs (AMD EPYC), summing to 9.5 min.", "Our DFT code, r²SCAN single point with band energies, 4 runs (20 atoms, 480 k-points, spin-polarised): from 46 s (bands at 9 k-points) to 86 s (bands at 272 k-points) on 16 vCPUs (AMD EPYC), summing to 3.9 min.", "Our DFT code, r²SCAN single point with band energies (20 atoms, 72 k-points, bands at 18 k-points, with the density of states on a finer mesh, spin-polarised): 4.6 min on 4 vCPUs (Intel Xeon).", "Our DFT code, r²SCAN+SOC single point with band energies (20 atoms, 72 k-points, bands at 18 k-points, with a search for the band edges over many further k-points, with the density of states on a finer mesh): 12 min on 16 vCPUs (Intel Xeon).", "Together these used 11 vCPU-hours."]}}